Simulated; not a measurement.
{"formula": "Cu3Al", "space_group": "Pnma", "property": "optical response and colour of a metal", "method": {"name": "r²SCAN", "program": "dft", "known_error": "In our tests on 21 metals, its reflectance near 633 nm missed the measured one by 4 percentage points in the median, but by 19 to 28 in copper, TiN and AuAl₂, and in an earlier test by 38 in VN."}, "notes": ["The spectrum is that of independent particles, without local fields or spin–orbit coupling. The free electrons' damping isn't calculated, but taken as 0.1 eV. The transitions between bands are smeared by 0.1 eV, and their lifetimes, which would smooth peaks and dips, are left out.", "A reflectance is a flat surface's at normal incidence, and the colour is that of its mirror reflection in daylight. They and ε are means over polarisations. The film is free-standing and has that mean ε, and the sunlight is AM1.5G. The sphere is far smaller than the wavelength, and a value for a range is a mean over photon energy. The dip is the lowest clear local minimum from 390 to 750 nm, and its place is only rough.", "r²SCAN puts the filled d bands of Cu too high, so any transitions from them begin too low, in a true metal by some tenths of an eV.", "The lowest plasmon is taken as the first energy at which ε₁ rises through zero with an ε₂ under 2, or under 5 if that zero is sharp. The strongest peak of energy loss can lie far higher. Over 8 eV ε₁ often grazes zero, so the plasmon can be many eV wide, and another zero could have counted. Its energy hasn't been tested against measurement."], "structure": {"cell": {"a": 4.583, "b": 8.305, "c": 5.108}, "sites": [["Cu", "4c", 0.0727, 0.25, 0.1131], ["Cu", "8d", 0.2488, 0.0001, 0.8648], ["Al", "4c", 0.0674, 0.25, 0.604]], "relaxed_in": "r²SCAN", "starting_structure": "a calculated one from the Alexandria database"}, "values": {"unscreened_plasma_energy_of_free_electrons_eV": 6.84, "least_unscreened_plasma_energy_over_polarisations_eV": 6.65, "polarisation_of_plasmon_and_onset": "none, as they are those of the mean ε", "lowest_plasmon_eV": 14.93, "interband_onset_eV": null, "reflectance_percent": {"450 nm": 41, "550 nm": 73, "633 nm": 82, "650 nm": 82}, "permittivity_at_633_nm": {"ε1": -16, "ε2": 7.8}, "dip_in_reflectance": {"wavelength_nm": 460, "reflectance_percent": 40}, "interband_ε2": {"0.5 eV": 108, "0.75 eV": 40, "1 eV": 21, "1.25 eV": 18, "1.5 eV": 14, "2 eV": 6.6, "3 eV": 13, "5 eV": 6.8}, "plasmonic_quality_−ε1/ε2_at_633_nm": 2.1, "colour_CIELAB": {"L*": 87, "a*": 3, "b*": 27, "C*": 27}, "sunlight_absorbed_by_an_opaque_piece_percent": 23, "daylight_through_a_10_nm_film_percent": 47, "width_of_hyperbolic_range_eV": 0.0, "absorption_of_a_small_sphere_in_water_um2_per_um3": {"400 to 700 nm": 24, "700 to 1350 nm": 2.2}, "mean_interband_ε2_from_800_to_2500_nm": 33}, "ground_state": {"method": "r²SCAN", "program": "dft", "energy_above_hull_meV_per_atom": 43, "magnetic_order": "none"}, "notes_on_the_results": {"notes": ["The free electrons' plasma energy is 6.84 eV (7.0 along a, 6.8 along b and 6.7 along c). The mean ε₁ first rises through zero at 2.69 eV, but with an ε₂ of 8.6 that is too damped to count as a plasmon. The lowest zero that is sharp, or has little loss, is the plasmon at 14.93 eV.", "Up to 8 eV, the mean ε₂ of the transitions between bands has a local peak of 13 at 3.0 eV. It is already over 1 at 0.3 eV, the lowest energy that is looked at, so no onset is given. A clear window, in which it stays under 1 just above the plasmon, is looked for only where the plasmon lies under 5 eV.", "At 633 nm, depending on the polarisation, it reflects 83% along a, 79% along b and 84% along c, a contrast of 5 points.", "Between 0.5 and 5 eV, a small sphere of it in water absorbs with its most prominent peak at 2.42 eV, where its cross-section for each volume is 44 μm² per μm³ and ε is −3.7 + 4.7i for the polarisation that absorbs most. By 5 eV that cross-section has risen further, to 75. The sphere's plasmon needs ε₁ near −3.5 and a small ε₂.", "From 2.52 eV to 2.81 eV, ε₁ is negative for one polarisation and positive for another, and that is the widest of several such stretches. But to count as hyperbolic it has to be larger in size than ε₂ in both, and no such range is 0.05 eV wide. Within that stretch it comes nearest at 2.73 eV, where ε is 1.6 + 8.7i along a, 0.54 + 12i along b and −1.2 + 6.6i along c.", "The remaining notes are on the crystal's structure and ground state.", "The crystal lies 43 meV per atom above another structure of this formula, one from the Materials Project in space group Pmmn."]}, "run_times": {"this_property": ["r²SCAN single point with independent-particle optics (16 atoms, 300 k-points, 75-point k-mesh for the optics, 187 bands, k·p interpolation between the k-points): 2.7 min on 4 vCPUs (AMD EPYC)."]}}